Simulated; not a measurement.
{"formula": "BaAl2Si2O8", "space_group": "P-3m1", "property": "phonon spectrum", "method": {"name": "harmonic phonons by finite displacements in r²SCAN", "program": "Our DFT code for the forces and phonopy 4.13 for the interpolation, with our own scripts for the force constants and sums", "known_error": "In our tests of r²SCAN, 11 of 136 crystals with a measured structure had an imaginary mode, and in 7 crystals whose lowest mode was at 20i to 73i cm⁻¹, VASP's lay within 9 cm⁻¹ of it."}, "notes": ["The force constants are from frozen waves at 4 distinct wavevectors, on a superlattice that is at least 10 Å across.", "The LO–TO splitting is from Born charges and ε∞ found by perturbation theory in our DFT code with r²SCAN.", "The optical frequencies at Γ are without the shift of the longitudinal modes.", "The zone's boundary is listed only where a wave doubles the cell.", "The dispersion's lines are in the reciprocal axes of the conventional cell, and run from Γ up to the wave that doubles the primitive cell. A point with * is interpolated, which is least sure for the lowest branches, and can make a real mode imaginary. At ζ = 0 the longitudinal modes have their shift for that direction.", "A negative frequency is an imaginary one.", "The remaining notes are on the crystal's structure and ground state.", "The gap in r²SCAN is typically 20 to 30% too narrow, by our tests."], "caution": "Some of these results are doubtful; see the notes after them.", "values": {"has_imaginary_modes": true, "most_imaginary_frequency_cm-1": -132, "most_imaginary_at": "A", "highest_frequency_cm-1": 1258, "optical_frequencies_at_gamma_cm-1": [-132, -130, 34, 34, 84, 84, 109, 168, 168, 211, 211, 292, 350, 350, 393, 395, 395, 431, 431, 449, 449, 562, 621, 671, 671, 688, 688, 813, 967, 967, 968, 968, 1006, 1030, 1120, 1169], "highest_longitudinal_frequency_at_gamma_cm-1": 1258, "frequencies_at_zone_boundary_cm-1": {"A": [-132, -129, -20, -20, 29, 29, 88, 88, 104, 114, 143, 143, 215, 215, 302, 362, 362, 386, 395, 395, 433, 433, 444, 444, 585, 668, 672, 672, 687, 687, 812, 966, 966, 969, 969, 1009, 1029, 1120, 1258], "L": [-93, -54, 31, 57, 64, 149, 153, 171, 172, 173, 208, 243, 256, 294, 308, 315, 328, 360, 388, 408, 412, 431, 446, 469, 552, 611, 657, 680, 692, 708, 742, 966, 968, 1008, 1017, 1049, 1049, 1136, 1161], "M": [-79, -75, 32, 56, 73, 124, 171, 173, 177, 190, 193, 245, 254, 285, 310, 316, 326, 358, 391, 403, 418, 440, 454, 462, 560, 589, 622, 678, 695, 733, 760, 966, 967, 1002, 1013, 1059, 1064, 1129, 1147]}, "dispersion_cm-1": {"(ζ, 0, 0)": {"ζ = 0": [-132, -130, 0, 0, 0, 34, 84, 84, 91, 109, 168, 168, 211, 216, 292, 350, 354, 393, 395, 395, 431, 449, 449, 495, 562, 621, 671, 673, 688, 688, 813, 967, 968, 968, 1006, 1030, 1072, 1120, 1169], "ζ = 1/4*": [-93, -88, 29, 40, 70, 106, 117, 149, 162, 170, 176, 195, 215, 224, 264, 340, 373, 374, 395, 399, 417, 448, 451, 484, 560, 599, 650, 674, 691, 708, 791, 966, 968, 984, 1012, 1043, 1070, 1122, 1160], "ζ = 1/2": [-79, -75, 32, 56, 73, 124, 171, 173, 177, 190, 193, 245, 254, 285, 310, 316, 326, 358, 391, 403, 418, 440, 454, 462, 560, 589, 622, 678, 695, 733, 760, 966, 967, 1002, 1013, 1059, 1064, 1129, 1147]}, "(ζ, ζ, 0)": {"ζ = 0": [-132, -130, 0, 0, 0, 34, 84, 84, 91, 109, 168, 168, 211, 216, 292, 350, 354, 393, 395, 395, 431, 449, 449, 495, 562, 621, 671, 673, 688, 688, 813, 967, 968, 968, 1006, 1030, 1072, 1120, 1169], "ζ = 1/3*": [53, 53, 54, 148, 148, 151, 164, 164, 177, 181, 181, 223, 223, 266, 291, 304, 346, 382, 382, 416, 428, 428, 471, 491, 491, 593, 593, 690, 726, 741, 741, 973, 974, 1008, 1008, 1056, 1056, 1137, 1137], "ζ = 1/2": [-79, -75, 32, 56, 73, 124, 171, 173, 177, 190, 193, 245, 254, 285, 310, 316, 326, 358, 391, 403, 418, 440, 454, 462, 560, 589, 622, 678, 695, 733, 760, 966, 967, 1002, 1013, 1059, 1064, 1129, 1147]}, "(0, 0, ζ)": {"ζ = 0": [-132, -130, 0, 0, 0, 34, 34, 84, 84, 137, 168, 168, 211, 211, 292, 350, 350, 393, 395, 395, 431, 431, 449, 449, 593, 667, 671, 671, 688, 688, 813, 967, 967, 968, 968, 1006, 1031, 1120, 1258], "ζ = 1/4*": [-132, -130, -13, -13, 31, 31, 63, 86, 86, 131, 155, 155, 213, 213, 298, 356, 356, 389, 395, 395, 432, 432, 447, 447, 589, 667, 671, 671, 688, 688, 812, 966, 966, 968, 968, 1008, 1030, 1120, 1258], "ζ = 11/24*": [-132, -129, -20, -20, 29, 29, 88, 88, 101, 116, 143, 143, 215, 215, 302, 362, 362, 386, 395, 395, 433, 433, 444, 444, 585, 668, 672, 672, 687, 687, 812, 966, 966, 969, 969, 1009, 1029, 1120, 1258], "ζ = 1/2": [-132, -129, -20, -20, 29, 29, 88, 88, 104, 114, 143, 143, 215, 215, 302, 362, 362, 386, 395, 395, 433, 433, 444, 444, 585, 668, 672, 672, 687, 687, 812, 966, 966, 969, 969, 1009, 1029, 1120, 1258]}}, "density_of_states": {"bin_width_cm-1": 100, "percent_of_modes": [10, 15, 10, 12, 12, 3, 9, 5, 0, 7, 9, 5, 0], "percent_imaginary": 3.4}, "mean_frequency_cm-1": null, "zero_point_energy_meV_per_atom": null, "vibrational_entropy_J_per_K_mol_atoms": null, "isochoric_heat_capacity_J_per_K_mol_atoms": null}, "structure": {"cell": {"a": 5.373, "c": 7.719}, "sites": [["Ba", "1a", 0, 0, 0], ["Al", "2d", "1/3", "2/3", 0.2926], ["Si", "2d", "1/3", "2/3", 0.7196], ["O", "2d", "1/3", "2/3", 0.5136], ["O", "6i", 0.4951, 0.5049, 0.7992]], "relaxed_in": "r²SCAN", "starting_structure": "a calculated one from the Materials Project"}, "ground_state": {"method": "r²SCAN", "program": "our DFT code", "energy_above_hull_meV_per_atom": 19, "magnetic_order": "none"}, "notes_on_the_results": {"notes": ["There are imaginary modes at 4 of the 4 wavevectors that were calculated. The lowest calculated mode is 132i cm⁻¹ at A. It has 100% of its kinetic energy on O, and moves the atoms mostly perpendicular to c. O moves furthest. So the crystal would distort at 0 K, unless zero-point motion prevents it. Heat can make such a structure stable, which harmonic phonons can't show.", "The sums over the modes don't count as values, since they need every mode to be real. With every imaginary mode, which is 3.4% of all, taken as a real one of the same size, the sums over the zone give a mean frequency of 483 cm⁻¹, a zero-point energy of 89.8 meV per atom, and at 298 K an entropy of 18.7 and a heat capacity of 16.2 J/(K·mol of atoms). The lowest gap in the spectrum runs from 813 to 965 cm⁻¹.", "The remaining notes are on the crystal's structure and ground state.", "The crystal lies 19 meV per atom above another structure of this formula, a measured one (COD 9010021) in space group P2_1/c."]}, "run_times": {"this_property": ["Our DFT code, r²SCAN single point, 13 runs (13 atoms, 72 k-points): 12 to 29 s each on 4 vCPUs (Intel Xeon), summing to 5.0 min.", "Our DFT code, r²SCAN single point, 32 runs (26 atoms, 36 k-points): 8 to 17 s each on 16 vCPUs, summing to 6.0 min.", "Our DFT code, r²SCAN DFPT permittivity and Born charges with their ground state (13 atoms, 75 k-points, further k-points of its own for the field's response): 27 s on 16 vCPUs (Intel Xeon).", "phonopy, phonon spectrum and thermal properties from given force constants (13 atoms): 4 s on 4 vCPUs (AMD EPYC).", "phonopy, phonon density of states from given force constants (13 atoms): 2 s on 4 vCPUs (AMD EPYC).", "phonopy, phonon dispersion from given force constants (13 atoms): 1 s on 4 vCPUs (AMD EPYC).", "Together these used 2.1 vCPU-hours."]}}